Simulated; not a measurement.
{"formula": "Cu3SbSe4", "space_group": "I-42m", "property": "relaxed structure and ground state", "method": {"name": "AM05", "program": "VASP 6.6.1", "in_general": "The crystal is relaxed with density functional theory in VASP, a plane-wave PAW code, using AM05, a GGA functional, with spin. DFT starts from a learned potential's guess (PET-MAD or PET-OMat) where that lies near the starting structure, and from the starting structure too where the guess goes far. A few collinear magnetic orders are tried wherever a moment survives, and the relaxation keeps the starting symmetry unless such an order lowers it. All this is at 0 K, for perfectly ordered crystals, without zero-point energy, spin–orbit coupling, a Hubbard U or long-range dispersion forces. VASP gives the energies, forces and stresses, and our own optimiser moves the atoms and the cell, with the stress corrected for the finite cutoff."}, "values": {"volume_Å3_per_atom": 22.3, "density_g_per_cm3": 5.85, "formation_energy_eV_per_atom": -0.154, "band_gap_eV": 0.0, "magnetic_order": "none"}, "structure": {"cell": {"a": 5.641, "c": 11.215}, "sites": [["Cu", "2a", 0, 0, 0], ["Cu", "4d", 0, 0.5, 0.25], ["Sb", "2b", 0, 0, 0.5], ["Se", "8i", 0.2308, 0.2308, 0.135]], "relaxed_in": "AM05", "starting_structure": "a measured one from the Crystallography Open Database", "before_relaxation": {"space_group": "I-42m", "cell": {"a": 5.661, "c": 11.28}, "sites": [["Cu", "2a", 0, 0, 0], ["Cu", "4d", 0, 0.5, 0.25], ["Sb", "2b", 0, 0, 0.5], ["Se", "8i", 0.2421, 0.2421, 0.1313]]}}, "measured": ["Measured at an unlisted temperature: a = 5.661 Å and c = 11.280 Å (Zeitschrift für Kristallographie 209, 685, 1994; COD 8104120). The relaxed volume is 1.3% smaller. In the measured cell, the relaxed fractional coordinates put every atom within 0.10 Å of its measured place."], "notes_on_the_results": {"notes": ["Relaxed Cu₃SbSe₄: space group I-42m, 8 atoms in the primitive cell, 22.30 Å³ per atom, 5.85 g/cm³", "Neighbours: Cu1 has 4 Se at 2.38 Å [CuSe₄ tetrahedron, angles 101 to 114°]. Cu2 has 4 Se at 2.38 Å [CuSe₄ tetrahedron, angles 107 to 114°]. Sb has 4 Se at 2.63 Å [SbSe₄ tetrahedron]. Se has 3 Cu at 2.38 Å and 1 Sb at 2.63 Å. The shortest Cu–Cu distance is 3.98 Å and Cu–Sb 3.98 Å.", "Formation energy: −0.154 eV per atom, from fcc Cu (space group Fm-3m), rhombohedral Sb (space group R-3m) and trigonal Se (space group P3_121).", "Magnetism: no moments. No lower state came from starting with parallel spins.", "Band gap (AM05): none, so it is a metal. The density of states at the Fermi level, averaged over about 0.1 eV, is 0.32 per eV per atom."]}, "run_times": {"this_calculation": ["VASP, AM05 single point, 4 runs (8 atoms): from 24 s (32 k-points, spin-polarised, light settings) to 67 s (147 k-points, spin-polarised, light settings) on 16 vCPUs, summing to 3.1 min.", "The learned potential PET-OMat, finite-difference Hessian to precondition DFT's relaxation (8 atoms): 7 s on 4 vCPUs (Intel Xeon).", "VASP, AM05 relaxation (8 atoms, 147 k-points, 3 steps): 1.9 min on 16 vCPUs (Intel Xeon).", "VASP, AM05 single point with band energies (8 atoms, 245 k-points, bands at 70 k-points): 81 s on 16 vCPUs (AMD EPYC).", "Together these used 1.7 vCPU-hours."]}}